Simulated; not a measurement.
{"film": "amorphous InGaZnO₄ (cooled at 270 K/ps)", "defect": "one H in an oxygen vacancy", "series": "Single H atoms in oxygen vacancies in amorphous InGaZnO₄ (cooled at 270 K/ps), from site to site", "method": "Plane-wave PAW DFT in our DFT code, at the one k-point (¼, ¼, ¼) and at the film's own fixed lattice. r²SCAN found the structures, with the middle of a smooth cutoff at 330 eV in the searches and then at 540 eV. HSE06, DD-PBE0 and HISS are single points at those structures, at 510 eV. DD-PBE0 has 1/ε∞ = 0.279 of exact exchange, by the film's calculated ε∞, and HISS is a double range-separated hybrid. An even number of electrons was relaxed without spin, and then tested for a lower magnetic state in r²SCAN, but in the hybrids only at saddles with a narrow gap. \"HSE06, relaxed\" is no single point, but has each structure converged again in HSE06. At each charge DFT relaxed starting structures about the site, and for a full shell that stayed there a learned potential proposed more. The lowest form at the site was taken, which needn't be the lowest in the cell. Where hops were searched, it then settled, step by step, into any lower minimum that it reaches with its electrons kept, either over less than 0.2 eV or, if that minimum is no hop away, by a way no higher than its lowest hop. Values are for the settled form unless they say otherwise. Only forms with the H on metal were searched, and a hydroxyl beside trapped electrons may lie lower. Further electrons count as the defect's if a metal within 4.2 Å of the H has a good share of them, so their trap may be a new bond beside it. Some starts at −1 moved metals or an O by 1 to 3 Å to make room for one, and how fast such a form arises is unknown. The learned potential followed up only the first round of those starts, and only where that gave a new or lower form. A formation energy has the Fermi level at the conduction edge, counts O from ½O₂ and H from ½H₂ at rest, and has Kumagai and Oba's correction for a charge's images. A level (q/q′) is the Fermi level at which those charges tie. Levels are counted from the same method's conduction edge in the perfect cell, with its atoms at rest, so a negative one is in the gap and a positive one in the band. That edge is at Γ, from a 2×2×2 mesh. Electrons that spread over more than a quarter of the atoms are the band's, and give no value. Atoms' shares and charges, lengths and harmonic wavenumbers are r²SCAN's. A free energy adds the ideal gas and three modes for each atom that comes or goes, and no other change in the film's vibrations or edges. To see whether the glass itself had relaxed, each full shell's form was undone, with any missing O put back in the best of up to 25 holes. A form one hop away wasn't, and may include such a gain. It's the end of one of the lowest few hops, and others may end lower. In, Ga and Zn count as bonded to O within 2.65, 2.35 and 2.5 Å, and to H within 2.45, 2.2 and 2.25. A bond to O is broken or made if it passes that by 0.15 Å on both sides. Coordinates are in Å from the O, the vacant site, the H or the middle of two H.", "film's_making": "The film is modelled by 8 cubic, periodic and stoichiometric cells of 168 atoms, with no surface and no hydrogen of their own. A learned potential cooled each from a melt, at 270 K/ps from 1,900 to 700 K, at no pressure. r²SCAN relaxed the cells to zero pressure, though a cube keeps a shear stress of about 1 GPa, and aged them: it put a vacancy (neutral, and +2) or a proton at each O, or a hydride beside each metal atom, relaxed, undid that and relaxed again, and kept any form that was over 0.04 eV lower with no O–O or metal–metal bond. A wider search can still find lower ones. A sputtered or ALD film isn't made so, and its structure may differ.", "known_errors": "At 34 sites r²SCAN's search was repeated with twice the effort and another seed. Of their 60 forms, 49 kept their energy within 0.05 eV. Seven came out lower, by up to 0.4 eV (about 30% of r²SCAN's gap), and four higher, by up to 0.75. Forms in five compositions were relaxed again in cells eight times as large, in r²SCAN at the lower cutoff and with no new search. Some bare vacancies then gave their electrons to the band, and fell by 0.4 to 1.5 eV (30% of r²SCAN's gap or more), so the small cell can hold forms that a film wouldn't. They were all three neutral ones whose filled level lay within 0.3 eV of the conduction edge, three of 13 from there to 0.7, and seven of nine at +1 within 0.6, but none of 13 deeper forms. With electrons kept at the defect, 39 levels moved by 0.05 eV (root mean square; 4% of that gap), and 81 formation energies by 0.06, but 20 others, in which more than five atoms move over 0.5 Å, by 0.18 (15%). At the same structures, 16 r²SCAN levels differed in VASP by 0.04 eV, and 40 formation energies by 0.07 (root mean squares; 3 and 5% of the gap). From each method's conduction edge, 29 levels lay on average 0.57 eV higher in r²SCAN than in the RPA with G₀W₀'s edge, and 0.40 higher in HSE06 (19 and 14% of G₀W₀'s gap). DD-PBE0's and HISS's differed from the RPA's by 2 and 5% of it (root mean squares), though their gaps are 17% wider. Those tests were made before starts that rearrange the film were added at −1. With about twice the starts, that form's energy then stayed within 0.05 eV at 11 of 16 sites, fell at two, by up to 0.7 eV (about half of r²SCAN's gap), and rose at three, by up to 0.5. In cells eight times as large, 20 forms with two electrons trapped beside one H were relaxed again too. Five of the nine whose filled level lay over r²SCAN's conduction edge or within 0.3 eV of it gave them to the band, but none of 11 deeper ones. With their electrons kept, their levels moved by 0.05 eV (root mean square; 3% of r²SCAN's gap). ", "lab_check": "We found no measured thermodynamic level or formation energy of this defect in an amorphous film, so those and their trends with composition are unchecked. In crystalline ZnO, r²SCAN makes H on an O site a shallow donor, as is observed. Five of hydrogen's harmonic wavenumbers in crystalline ZnO and In₂O₃ were 5.3% from measured ones in r²SCAN (root mean square, with the stretches' anharmonicity taken out), which just misses our bar of 5%. This defect's two were 8% low and 5% high. HSE06's gap of amorphous InGaZnO₄ is 21% under measured ones, and DD-PBE0's and HISS's are 8 to 9% over.", "cell": {"atoms": "In24 Ga24 Zn24 O96", "side_Å": 13.01, "film's_density_g/cm³": 5.75}, "site": "cell 3, site 121 (In2Zn2), an O that was chosen at random, apart from its cell's others", "that_O_in_the_perfect_film": {"its_metals_(and_how_many_O_each_has)": "Zn at 2.00 Å (4 O), In at 2.12 Å (5 O), Zn at 2.19 Å (4 O), In at 2.27 Å (5 O)", "Bader_charge_e": -1.29, "electron's_potential_energy_over_the_mean_at_O_eV": -0.23, "atoms_within_3.5_Å_xyz": "O 0.00 0.00 0.00; Zn -0.68 0.08 1.88; In 2.07 -0.39 0.23; Zn 0.54 2.12 0.02; In -0.38 -1.83 -1.28; Zn -2.71 0.54 -0.57; O 1.76 -1.55 -1.65; O 2.28 1.59 0.89; O -2.41 0.95 1.38; O -2.25 -1.06 -1.58; O 1.77 -1.92 1.67; O 0.84 0.63 3.08; O -2.06 2.14 -1.51; O -0.12 0.78 -3.34; O 0.80 2.92 -1.66"}, "cell's_gap_eV": {"r²SCAN": 1.24, "HSE06": 2.32, "DD-PBE0": 3.29, "HISS": 3.19, "HSE06, relaxed": 2.4}, "calculated_static_permittivity_in_the_correction": 12.3, "charges": [{"charge": "+1", "starting_structures": "28", "hydrogen_is": "H on metal", "hydrogen": [{"nearest_O_Å": 2.622, "its_metals": "In at 1.92 Å (4 O), In at 2.06 Å (4 O)", "Bader_charge_e": -0.46}], "from_the_chosen_site_Å": 0.41, "film's_change": {"furthest_move": "Zn by 0.91 Å", "move_over_0.5_Å": "3 Zn", "bonds_broken": "1 Zn–O", "bonds_made": "1 Zn–O"}, "atoms_within_3.5_Å_xyz": "H 0.00 0.00 0.00; In 1.89 0.07 0.36; In -0.36 -1.58 -1.27; O 1.77 -1.15 -1.56; O -2.20 -0.68 -1.49; O 1.72 -1.51 1.76; Zn -2.72 0.93 -0.54; Zn -1.07 0.67 2.67; O 2.20 2.05 0.89; O -2.48 1.33 1.45; O 0.03 -3.17 0.00; In -0.23 -2.71 1.96; Zn 0.93 3.30 0.09; O -0.10 1.20 -3.21; O 0.84 1.06 3.16", "H's_wavenumbers_cm⁻¹": [1214, 917, 551], "formation_energy_eV": {"r²SCAN": 3.35, "HSE06": 3.33, "DD-PBE0": 3.76, "HISS": 3.84, "HSE06, relaxed": 3.37}, "of_which_the_images'_correction_in_r²SCAN_eV": 0.12, "to_add_for_a_free_energy_eV": {"for its H, against 0.05 bar of H₂": {"100 °C": 0.28}, "note": "Those two gases can't be in equilibrium together. In H₂, water sets a far lower potential for O, which wasn't calculated."}}, {"charge": "0", "starting_structures": "8, of which 4 gave electrons to the conduction band and 1 trapped their charge elsewhere in the film", "hydrogen_is": "H on metal", "hydrogen": [{"nearest_O_Å": 2.846, "its_metals": "Zn at 1.74 Å (3 O), In at 1.91 Å (5 O)", "Bader_charge_e": -0.45}], "trapped_electrons": {"of_the_highest_filled_level": "In with 3 O has 26% (and gains 0.55 e), In with 5 O has 8% (and gains 0.14 e)", "closest_of_those_metals": "In–In at 3.02 Å, against 3.43 in the perfect film"}, "from_the_chosen_site_Å": 0.35, "film's_change": {"furthest_move": "Zn by 1.77 Å", "move_over_0.5_Å": "2 Zn, 2 O and 1 Ga", "bonds_broken": "2 In–O and 1 Zn–O", "bonds_made": "1 In–O and 3 Zn–O"}, "trapped_electrons'_Kohn–Sham_level_eV": {"r²SCAN": -1.14, "HSE06": -1.87, "DD-PBE0": -2.79, "HISS": -2.57, "HSE06, relaxed": -1.82}, "formation_energy_eV": {"r²SCAN": 4.36, "HSE06": 4.33, "DD-PBE0": 4.4, "HISS": 4.83, "HSE06, relaxed": 4.32}}, {"charge": "−1", "starting_structures": "81, of which 49 gave electrons to the conduction band, 4 trapped their charge elsewhere in the film and 3 went to another place or bonding", "hydrogen_is": "H on metal", "hydrogen": [{"nearest_O_Å": 2.8, "its_metals": "Zn at 1.72 Å (3 O), In at 1.91 Å (5 O)", "Bader_charge_e": -0.45}], "trapped_electrons": {"of_the_highest_filled_level": "In with 3 O has 25% (and gains 0.81 e), In with 5 O has 11% (and gains 0.29 e)", "closest_of_those_metals": "In–In at 2.74 Å, against 3.43 in the perfect film"}, "from_the_chosen_site_Å": 0.4, "film's_change": {"furthest_move": "O by 1.83 Å", "move_over_0.5_Å": "2 O, 2 Zn, 1 Ga and 1 In", "bonds_broken": "2 In–O and 1 Zn–O", "bonds_made": "1 In–O and 3 Zn–O"}, "atoms_within_3.5_Å_xyz": "H 0.00 0.00 0.00; Zn -0.57 0.72 1.45; In 1.85 -0.47 0.10; O 2.22 1.52 0.77; O -2.49 0.60 1.28; In -0.72 -2.59 -1.08; Zn -2.83 0.19 -0.68; O 1.47 -1.95 -1.65; O 1.65 -2.13 1.44; O 0.75 0.35 2.94; O 0.07 2.67 1.60; O -2.27 -1.34 -1.71; O -2.18 1.79 -1.61; O 0.77 2.68 -1.75; Ga -0.73 2.08 -2.64; Zn 1.23 3.25 0.02; O -0.16 0.51 -3.45", "H's_wavenumbers_cm⁻¹": [1340, 1074, 600], "trapped_electrons'_Kohn–Sham_level_eV": {"r²SCAN": -0.77, "HSE06": -1.46, "DD-PBE0": -2.35, "HISS": -2.04, "HSE06, relaxed": -1.55}, "formation_energy_eV": {"r²SCAN": 3.75, "HSE06": 3.35, "DD-PBE0": 2.99, "HISS": 3.41, "HSE06, relaxed": 3.3}, "of_which_the_images'_correction_in_r²SCAN_eV": 0.1, "to_add_for_a_free_energy_eV": {"note": "Those two gases can't be in equilibrium together. In H₂, water sets a far lower potential for O, which wasn't calculated."}}], "level_(+1/−1)_from_the_conduction_edge_eV": {"r²SCAN": 0.2, "HSE06": 0.01, "DD-PBE0": -0.38, "HISS": -0.22, "HSE06, relaxed": -0.03}, "stable_charge_at_the_conduction_edge,_before_any_hop": {"r²SCAN": "+1", "HSE06": "+1", "DD-PBE0": "−1", "HISS": "−1", "HSE06, relaxed": "−1"}, "those_methods_agree_on_it": false, "notes": ["At charge −1, the film doesn't go back once the defect is undone, but in r²SCAN stays 0.51 eV over where it began."], "note_on_the_runs": "A run of rough relaxations has up to four, with the time of all and the steps of the longest.", "run_times": ["rough r²SCAN relaxations of a search, in our DFT code, 15 runs (168 atoms): 48 to 428 s each on 8 vCPUs (AMD EPYC).", "relaxations with a learned potential, and not DFT, 2 runs (168 atoms): 5 to 6 s each on one shared H100.", "rough r²SCAN relaxations of a search, in our DFT code, 32 runs (168 atoms): 181 to 1,409 s each on 4 vCPUs (AMD EPYC, Intel Xeon).", "r²SCAN relaxation and single point, in our DFT code, 6 runs (168 atoms): 227 to 1,174 s each on 8 vCPUs (AMD EPYC, Intel Xeon).", "single points in HSE06, DD-PBE0, HISS, with the search for lower states, in our DFT code, 2 runs (168 atoms): 41 to 43 s each on one H200.", "HSE06 relaxation and single point, in our DFT code, 2 runs (168 atoms): 22 to 25 s each on one H200.", "r²SCAN force constants by finite differences, in our DFT code, 3 runs (168 atoms): 232 to 674 s each on 8 vCPUs (AMD EPYC, Intel Xeon).", "single points in HSE06, DD-PBE0, HISS, with the search for lower states, in our DFT code, 2 runs (168 atoms): 42 to 159 s each on one H100.", "HSE06 relaxation and single point, in our DFT code, 2 runs (168 atoms): 29 to 76 s each on one H100.", "the molecule O₂ in each method, in our DFT code (2 atoms): 69 s on one H200.", "the molecule H₂ in each method, in our DFT code (2 atoms): 52 s on one H200.", "single points in r²SCAN, HSE06, DD-PBE0, HISS, with the search for lower states, in our DFT code (168 atoms): 120 s on one H200.", "single points in HSE06, with the search for lower states, in our DFT code (168 atoms): 39 s on one H200."]}